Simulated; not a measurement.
{"formula": "Sr3InN3", "space_group": "P6_3/m", "property": "infrared spectrum", "method": {"name": "r²SCAN, from the harmonic vibrations at Γ and the Born charges", "program": "dft", "known_error": "In our tests of r²SCAN on 200 measured infrared and Raman lines of 41 crystals, half of the frequencies were within 1.6% and nine in ten within 7%, soft ones worst, but no intensity was compared with a measurement."}, "notes": ["By symmetry, the optical modes are 4Ag + 2E1g + 5E2g, seen in Raman spectra alone; 2Au + 4E1u, seen in infrared spectra alone; and 3Bg + 4Bu + 2E2u, seen in neither.", "Only a few kinds of bond are examined in naming a mode's motion, so it may also stretch others.", "The lines are at their harmonic, transverse frequencies. Stability away from Γ wasn't calculated. Intensities are areas, averaged over directions and for a mole of the formula as it's written. A relative one has the largest as 100, and is null where symmetry forbids the line. Brackets give the direction of the field that is absorbed. Only the main shares of the kinetic energy are given."], "values": {"infrared_active_lines": 6, "strongest_line_cm-1": 289, "its_intensity_km_per_mol": 2723, "total_intensity_km_per_mol": 5990, "highest_polar_longitudinal_frequency_cm-1": 569, "lines": [{"frequency_cm-1": 77, "symmetry": "E2g", "relative_intensity": null, "raman_active": true, "kinetic_energy": "Sr 69%, In 28%"}, {"frequency_cm-1": 87, "symmetry": "Bg", "relative_intensity": null, "raman_active": false, "kinetic_energy": "In 92%", "motion": "shifts InN₃ groups"}, {"frequency_cm-1": 106, "symmetry": "Bu", "relative_intensity": null, "raman_active": false, "kinetic_energy": "Sr 99%"}, {"frequency_cm-1": 111, "symmetry": "E2g", "relative_intensity": null, "raman_active": true, "kinetic_energy": "Sr 65%, In 28%"}, {"frequency_cm-1": 111, "symmetry": "Au (∥ c)", "relative_intensity": 2, "raman_active": false, "kinetic_energy": "In 70%, Sr 30%"}, {"frequency_cm-1": 115, "symmetry": "E1g", "relative_intensity": null, "raman_active": true, "kinetic_energy": "Sr 100%"}, {"frequency_cm-1": 122, "symmetry": "E1u (⊥ c)", "relative_intensity": 2, "raman_active": false, "kinetic_energy": "Sr 80%, In 18%"}, {"frequency_cm-1": 125, "symmetry": "Ag", "relative_intensity": null, "raman_active": true, "kinetic_energy": "Sr 94%"}, {"frequency_cm-1": 136, "symmetry": "E2u", "relative_intensity": null, "raman_active": false, "kinetic_energy": "Sr 99%"}, {"frequency_cm-1": 154, "symmetry": "Ag", "relative_intensity": null, "raman_active": true, "kinetic_energy": "Sr 99%"}, {"frequency_cm-1": 165, "symmetry": "Bg", "relative_intensity": null, "raman_active": false, "kinetic_energy": "Sr 91%"}, {"frequency_cm-1": 170, "symmetry": "Bu", "relative_intensity": null, "raman_active": false, "kinetic_energy": "Sr 89%"}, {"frequency_cm-1": 192, "symmetry": "E1u (⊥ c)", "relative_intensity": 13, "raman_active": false, "kinetic_energy": "Sr 55%, In 39%"}, {"frequency_cm-1": 194, "symmetry": "E2g", "relative_intensity": null, "raman_active": true, "kinetic_energy": "Sr 61%, In 30%"}, {"frequency_cm-1": 232, "symmetry": "Au (∥ c)", "relative_intensity": 47, "raman_active": false, "kinetic_energy": "N 90%", "motion": "bends InN₃ groups"}, {"frequency_cm-1": 234, "symmetry": "Bu", "relative_intensity": null, "raman_active": false, "kinetic_energy": "N 88%", "motion": "turns InN₃ groups"}, {"frequency_cm-1": 238, "symmetry": "E2u", "relative_intensity": null, "raman_active": false, "kinetic_energy": "N 99%", "motion": "turns InN₃ groups"}, {"frequency_cm-1": 260, "symmetry": "E1g", "relative_intensity": null, "raman_active": true, "kinetic_energy": "N 100%", "motion": "turns InN₃ groups"}, {"frequency_cm-1": 277, "symmetry": "Ag", "relative_intensity": null, "raman_active": true, "kinetic_energy": "N 94%", "motion": "turns InN₃ groups"}, {"frequency_cm-1": 289, "symmetry": "E1u (⊥ c)", "relative_intensity": 100, "raman_active": false, "kinetic_energy": "N 90%", "motion": "bends InN₃ groups"}, {"frequency_cm-1": 306, "symmetry": "Bg", "relative_intensity": null, "raman_active": false, "kinetic_energy": "N 97%", "motion": "bends InN₃ groups"}, {"frequency_cm-1": 338, "symmetry": "E2g", "relative_intensity": null, "raman_active": true, "kinetic_energy": "N 90%", "motion": "bends InN₃ groups"}, {"frequency_cm-1": 502, "symmetry": "E2g", "relative_intensity": null, "raman_active": true, "kinetic_energy": "N 91%", "motion": "stretches In–N antisymmetrically"}, {"frequency_cm-1": 521, "symmetry": "E1u (⊥ c)", "relative_intensity": 56, "raman_active": false, "kinetic_energy": "N 92%", "motion": "stretches In–N antisymmetrically"}, {"frequency_cm-1": 541, "symmetry": "Ag", "relative_intensity": null, "raman_active": true, "kinetic_energy": "N 100%", "motion": "stretches In–N symmetrically"}, {"frequency_cm-1": 544, "symmetry": "Bu", "relative_intensity": null, "raman_active": false, "kinetic_energy": "N 100%", "motion": "stretches In–N symmetrically"}]}, "structure": {"cell": {"a": 7.791, "c": 5.442}, "sites": [["Sr", "6h", 0.3489, 0.0692, 0.25], ["In", "2c", "1/3", "2/3", 0.25], ["N", "6h", 0.0769, 0.6949, 0.25]], "relaxed_in": "r²SCAN", "starting_structure": "a calculated one from the Alexandria database"}, "ground_state": {"method": "r²SCAN", "program": "dft", "energy_above_hull_meV_per_atom": 71, "magnetic_order": "none"}, "notes_on_the_results": {"notes": ["The Born charges, as means over directions and each element's atoms, are 2.25 for Sr, 1.88 for In and −2.88 for N. A line's dipole needn't follow from the mean Born charges, since their principal values run from 1.46 to 2.99 for Sr, from 0.10 to 2.77 for In and from −3.37 to −2.34 for N.", "The remaining notes are on the crystal's structure and ground state.", "At its size, the gap in r²SCAN is typically 20 to 40% too narrow, by our tests, and can be under half the real one."]}, "run_times": {"this_property": ["r²SCAN DFPT Γ-point phonons, permittivity and Born charges with their ground state (14 atoms, 175 k-points, further k-points of its own for the field's response): 2.4 min on 16 vCPUs (Intel Xeon)."]}}